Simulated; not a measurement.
{"material": "amorphous La₀.₇Mg₀.₃O₁.₃₅ on GaN", "family": "amorphous insulators on GaN and silicon carbide", "design": {"channel": "GaN", "host": "La", "guest": "Mg", "share": 0.3, "nitrogen": 0}, "what": "one periodic stack of amorphous La₀.₇Mg₀.₃O₁.₃₅ and GaN(0001), with two interfaces", "formula": "Ga120La30Mg13H18N120O67", "method": "Quenched from the melt with the learned potential PET-MAD, and partly relaxed in r²SCAN with the channel's inner planes held. The barriers use this stack's line-up, HSE06 edges for the channel, and dielectric-dependent PBE0 edges for the vibrating glass. The channel is two mirrored halves, whose backs are capped with hydrogen and face each other across a gap.", "check_against_measurements": {"summary": "Barriers for holes were compared with 18 photoemission values from three groups, mostly of simple oxides on GaN. A change of insulator within one group's values was 0.63 eV off, against 1.03 eV for predicting no change, but among the metal oxides alone it was hardly better than predicting no change. Barriers for electrons failed the same check (1.6 eV off, no better than no change), and oxynitrides, the interface's own dipole and the other properties are unchecked.", "properties": {"barrier for holes": {"bar": "missed, with an error in a change of 0.63 eV, where 0.5 was allowed and predicting no change gives 1.03", "least_change_taken_as_resolved": "0.65 eV"}}, "failed": {"barrier for electrons": "an error in a change of 1.63 eV, against a bar of 0.50 and 1.60 for predicting no change"}}, "known_limit": "Against 12 measured cases on GaN and SiC, ten of this method's conduction edges were within about 0.8 eV, as often high as low. MgO's was about 3 eV too low, and that of an oxide of Al and Ti 1.5 eV too high. So a change in the barrier for electrons between insulators was no better than predicting none.", "caveats": ["By our own rule, a cell is partly crystallised if its cations' strongest Bragg peak is over half a perfect crystal's. Glassy ones have 0.15 to 0.4 of it, and some lie between.", "The hybrid's gaps of these glasses can miss those of real films by about 2 eV either way. Silica's is 9.9 eV against a measured 8.9 (Afanas'ev and Stesmans, 2000), and MgO's barriers on GaN are 2.3 eV for holes and 0.1 for electrons, against a measured 1.2 and 2.8 (Supardan and colleagues, 2019)."], "against_photoemission": "This very pair wasn't compared. In the check's La₂O₃ on GaN, the barrier for holes is 0.97 eV below one group's measured value. This design may miss by another amount.", "quench_ps": 13.8, "partly_crystallised": false, "strongest_bragg_peak_of_the_cations": 0.287, "barriers_ev": {"electrons": 1.311, "holes": 0.725}, "r2scan_gap_at_one_k_point_ev": 1.937, "largest_force_left_ev_angstrom": 0.503, "structure_from_learned_potential": {"lattice_angstrom": [[9.567, 5.524, 0.0], [-9.567, 5.524, 0.0], [0.0, 0.0, 47.279]], "sites_fractional": [["Ga", 0.0005, 0.4916, 0.5959], ["Ga", 0.1628, 0.8256, 0.5951], ["Ga", 0.0055, 0.0015, 0.5953], ["Ga", 0.1692, 0.333, 0.5941], ["Ga", 0.3308, 0.6627, 0.5836], ["Ga", 0.3382, 0.1691, 0.5935], ["Ga", 0.5007, 0.4977, 0.5952], ["Ga", 0.6703, 0.8321, 0.5849], ["Ga", 0.4945, 0.9941, 0.5954], ["Ga", 0.6684, 0.3331, 0.595], ["Ga", 0.8389, 0.667, 0.5958], ["Ga", 0.8293, 0.1632, 0.596], ["N", 0.1633, 0.6612, 0.5794], ["N", 0.3301, 0.9948, 0.5809], ["N", 0.1692, 0.167, 0.5801], ["N", 0.3372, 0.4985, 0.5792], ["N", 0.501, 0.8316, 0.5793], ["N", 0.5045, 0.3364, 0.5798], ["N", 0.6684, 0.6634, 0.5805], ["N", 0.8363, 0.0007, 0.5804], ["N", 0.6625, 0.1617, 0.5812], ["N", 0.8374, 0.4997, 0.5812], ["N", 0.0003, 0.8327, 0.5806], ["N", 0.9984, 0.326, 0.5806], ["Ga", 0.1626, 0.666, 0.5376], ["Ga", 0.3324, 0.9994, 0.5393], ["Ga", 0.1671, 0.1664, 0.5389], ["Ga", 0.3337, 0.4966, 0.5374], ["Ga", 0.5006, 0.8358, 0.5365], ["Ga", 0.5009, 0.3332, 0.5388], ["Ga", 0.6672, 0.6632, 0.5381], ["Ga", 0.8373, 0.0037, 0.5381], ["Ga", 0.6666, 0.1668, 0.5395], ["Ga", 0.8337, 0.4996, 0.5396], ["Ga", 0.9997, 0.8334, 0.5393], ["Ga", 0.9997, 0.3327, 0.5393], ["N", 0.0, 0.5, 0.525], ["N", 0.1667, 0.8333, 0.525], ["N", 0.0, 0.0, 0.525], ["N", 0.1667, 0.3333, 0.525], ["N", 0.3333, 0.6667, 0.525], ["N", 0.3333, 0.1667, 0.525], ["N", 0.5, 0.5, 0.525], ["N", 0.6667, 0.8333, 0.525], ["N", 0.5, 0.0, 0.525], ["N", 0.6667, 0.3333, 0.525], ["N", 0.8333, 0.6667, 0.525], ["N", 0.8333, 0.1667, 0.525], ["Ga", 0.0, 0.5, 0.4836], ["Ga", 0.1667, 0.8333, 0.4836], ["Ga", 0.0, 0.0, 0.4836], ["Ga", 0.1667, 0.3333, 0.4836], ["Ga", 0.3333, 0.6667, 0.4836], ["Ga", 0.3333, 0.1667, 0.4836], ["Ga", 0.5, 0.5, 0.4836], ["Ga", 0.6667, 0.8333, 0.4836], ["Ga", 0.5, 0.0, 0.4836], ["Ga", 0.6667, 0.3333, 0.4836], ["Ga", 0.8333, 0.6667, 0.4836], ["Ga", 0.8333, 0.1667, 0.4836], ["N", 0.1667, 0.6667, 0.47], ["N", 0.3333, 1.0, 0.47], ["N", 0.1667, 0.1667, 0.47], ["N", 0.3333, 0.5, 0.47], ["N", 0.5, 0.8333, 0.47], ["N", 0.5, 0.3333, 0.47], ["N", 0.6667, 0.6667, 0.47], ["N", 0.8333, 1.0, 0.47], ["N", 0.6667, 0.1667, 0.47], ["N", 0.8333, 0.5, 0.47], ["N", 0.0, 0.8333, 0.47], ["N", 1.0, 0.3333, 0.47], ["Ga", 0.1667, 0.6667, 0.4286], ["Ga", 0.3333, 1.0, 0.4286], ["Ga", 0.1667, 0.1667, 0.4286], ["Ga", 0.3333, 0.5, 0.4286], ["Ga", 0.5, 0.8333, 0.4286], ["Ga", 0.5, 0.3333, 0.4286], ["Ga", 0.6667, 0.6667, 0.4286], ["Ga", 0.8333, 1.0, 0.4286], ["Ga", 0.6667, 0.1667, 0.4286], ["Ga", 0.8333, 0.5, 0.4286], ["Ga", 0.0, 0.8333, 0.4286], ["Ga", 1.0, 0.3333, 0.4286], ["N", 0.0, 0.5, 0.4151], ["N", 0.1667, 0.8333, 0.4151], ["N", 0.0, 0.0, 0.4151], ["N", 0.1667, 0.3333, 0.4151], ["N", 0.3333, 0.6667, 0.4151], ["N", 0.3333, 0.1667, 0.4151], ["N", 0.5, 0.5, 0.4151], ["N", 0.6667, 0.8333, 0.4151], ["N", 0.5, 0.0, 0.4151], ["N", 0.6667, 0.3333, 0.4151], ["N", 0.8333, 0.6667, 0.4151], ["N", 0.8333, 0.1667, 0.4151], ["Ga", 0.0, 0.5, 0.3737], ["Ga", 0.1667, 0.8333, 0.3737], ["Ga", 0.0, 0.0, 0.3737], ["Ga", 0.1667, 0.3333, 0.3737], ["Ga", 0.3333, 0.6667, 0.3737], ["Ga", 0.3333, 0.1667, 0.3737], ["Ga", 0.5, 0.5, 0.3737], ["Ga", 0.6667, 0.8333, 0.3737], ["Ga", 0.5, 0.0, 0.3737], ["Ga", 0.6667, 0.3333, 0.3737], ["Ga", 0.8333, 0.6667, 0.3737], ["Ga", 0.8333, 0.1667, 0.3737], ["N", 0.1667, 0.6667, 0.3602], ["N", 0.3333, 1.0, 0.3602], ["N", 0.1667, 0.1667, 0.3602], ["N", 0.3333, 0.5, 0.3602], ["N", 0.5, 0.8333, 0.3602], ["N", 0.5, 0.3333, 0.3602], ["N", 0.6667, 0.6667, 0.3602], ["N", 0.8333, 1.0, 0.3602], ["N", 0.6667, 0.1667, 0.3602], ["N", 0.8333, 0.5, 0.3602], ["N", 0.0, 0.8333, 0.3602], ["N", 1.0, 0.3333, 0.3602], ["H", 0.3333, 1.0, 0.3386], ["H", 0.1667, 0.1667, 0.3386], ["H", 0.3333, 0.5, 0.3386], ["H", 0.5, 0.8333, 0.3386], ["H", 0.6667, 0.6667, 0.3386], ["H", 0.6667, 0.1667, 0.3386], ["H", 0.8333, 0.5, 0.3386], ["H", 0.0, 0.8333, 0.3386], ["H", 1.0, 0.3333, 0.3386], ["Ga", 0.0031, 0.5024, 0.9988], ["Ga", 0.1698, 0.8402, 0.9992], ["Ga", 0.0023, 0.0033, 0.9995], ["Ga", 0.1713, 0.3386, 0.0008], ["Ga", 0.3361, 0.6714, 0.0001], ["Ga", 0.3393, 0.1708, 0.9992], ["Ga", 0.5013, 0.5015, 0.9991], ["Ga", 0.6667, 0.8363, 0.9992], ["Ga", 0.5037, 0.0036, 0.999], ["Ga", 0.6694, 0.3358, 0.9978], ["Ga", 0.8336, 0.6677, 0.9996], ["Ga", 0.8309, 0.1648, 0.0012], ["N", 0.167, 0.6704, 0.0125], ["N", 0.3366, 0.0031, 0.013], ["N", 0.1704, 0.1697, 0.0129], ["N", 0.3364, 0.5046, 0.0135], ["N", 0.5023, 0.8374, 0.0134], ["N", 0.504, 0.3366, 0.0128], ["N", 0.6678, 0.6695, 0.0128], ["N", 0.8347, 0.9996, 0.0135], ["N", 0.6668, 0.1697, 0.0134], ["N", 0.8365, 0.502, 0.0125], ["N", 0.0011, 0.8355, 0.0127], ["N", 0.0011, 0.3354, 0.0129], ["Ga", 0.1665, 0.6671, 0.0545], ["Ga", 0.334, 0.0005, 0.0546], ["Ga", 0.1674, 0.1668, 0.0547], ["Ga", 0.3343, 0.5008, 0.0549], ["Ga", 0.5007, 0.8342, 0.0548], ["Ga", 0.5009, 0.3338, 0.0544], ["Ga", 0.6668, 0.6671, 0.0545], ["Ga", 0.8334, 0.9994, 0.0549], ["Ga", 0.6662, 0.1672, 0.0547], ["Ga", 0.8336, 0.4999, 0.0543], ["Ga", 0.0002, 0.8335, 0.0546], ["Ga", 0.0002, 0.3339, 0.0548], ["N", 0.0, 0.5, 0.0685], ["N", 0.1667, 0.8333, 0.0685], ["N", 0.0, 0.0, 0.0685], ["N", 0.1667, 0.3333, 0.0685], ["N", 0.3333, 0.6667, 0.0685], ["N", 0.3333, 0.1667, 0.0685], ["N", 0.5, 0.5, 0.0685], ["N", 0.6667, 0.8333, 0.0685], ["N", 0.5, 0.0, 0.0685], ["N", 0.6667, 0.3333, 0.0685], ["N", 0.8333, 0.6667, 0.0685], ["N", 0.8333, 0.1667, 0.0685], ["Ga", 0.0, 0.5, 0.1099], ["Ga", 0.1667, 0.8333, 0.1099], ["Ga", 0.0, 0.0, 0.1099], ["Ga", 0.1667, 0.3333, 0.1099], ["Ga", 0.3333, 0.6667, 0.1099], ["Ga", 0.3333, 0.1667, 0.1099], ["Ga", 0.5, 0.5, 0.1099], ["Ga", 0.6667, 0.8333, 0.1099], ["Ga", 0.5, 0.0, 0.1099], ["Ga", 0.6667, 0.3333, 0.1099], ["Ga", 0.8333, 0.6667, 0.1099], ["Ga", 0.8333, 0.1667, 0.1099], ["N", 0.1667, 0.6667, 0.1234], ["N", 0.3333, 1.0, 0.1234], ["N", 0.1667, 0.1667, 0.1234], ["N", 0.3333, 0.5, 0.1234], ["N", 0.5, 0.8333, 0.1234], ["N", 0.5, 0.3333, 0.1234], ["N", 0.6667, 0.6667, 0.1234], ["N", 0.8333, 1.0, 0.1234], ["N", 0.6667, 0.1667, 0.1234], ["N", 0.8333, 0.5, 0.1234], ["N", 0.0, 0.8333, 0.1234], ["N", 1.0, 0.3333, 0.1234], ["Ga", 0.1667, 0.6667, 0.1648], ["Ga", 0.3333, 1.0, 0.1648], ["Ga", 0.1667, 0.1667, 0.1648], ["Ga", 0.3333, 0.5, 0.1648], ["Ga", 0.5, 0.8333, 0.1648], ["Ga", 0.5, 0.3333, 0.1648], ["Ga", 0.6667, 0.6667, 0.1648], ["Ga", 0.8333, 1.0, 0.1648], ["Ga", 0.6667, 0.1667, 0.1648], ["Ga", 0.8333, 0.5, 0.1648], ["Ga", 0.0, 0.8333, 0.1648], ["Ga", 1.0, 0.3333, 0.1648], ["N", 0.0, 0.5, 0.1783], ["N", 0.1667, 0.8333, 0.1783], ["N", 0.0, 0.0, 0.1783], ["N", 0.1667, 0.3333, 0.1783], ["N", 0.3333, 0.6667, 0.1783], ["N", 0.3333, 0.1667, 0.1783], ["N", 0.5, 0.5, 0.1783], ["N", 0.6667, 0.8333, 0.1783], ["N", 0.5, 0.0, 0.1783], ["N", 0.6667, 0.3333, 0.1783], ["N", 0.8333, 0.6667, 0.1783], ["N", 0.8333, 0.1667, 0.1783], ["Ga", 0.0, 0.5, 0.2197], ["Ga", 0.1667, 0.8333, 0.2197], ["Ga", 0.0, 0.0, 0.2197], ["Ga", 0.1667, 0.3333, 0.2197], ["Ga", 0.3333, 0.6667, 0.2197], ["Ga", 0.3333, 0.1667, 0.2197], ["Ga", 0.5, 0.5, 0.2197], ["Ga", 0.6667, 0.8333, 0.2197], ["Ga", 0.5, 0.0, 0.2197], ["Ga", 0.6667, 0.3333, 0.2197], ["Ga", 0.8333, 0.6667, 0.2197], ["Ga", 0.8333, 0.1667, 0.2197], ["N", 0.1667, 0.6667, 0.2333], ["N", 0.3333, 1.0, 0.2333], ["N", 0.1667, 0.1667, 0.2333], ["N", 0.3333, 0.5, 0.2333], ["N", 0.5, 0.8333, 0.2333], ["N", 0.5, 0.3333, 0.2333], ["N", 0.6667, 0.6667, 0.2333], ["N", 0.8333, 1.0, 0.2333], ["N", 0.6667, 0.1667, 0.2333], ["N", 0.8333, 0.5, 0.2333], ["N", 0.0, 0.8333, 0.2333], ["N", 1.0, 0.3333, 0.2333], ["H", 0.3333, 1.0, 0.2548], ["H", 0.1667, 0.1667, 0.2548], ["H", 0.3333, 0.5, 0.2548], ["H", 0.5, 0.8333, 0.2548], ["H", 0.6667, 0.6667, 0.2548], ["H", 0.6667, 0.1667, 0.2548], ["H", 0.8333, 0.5, 0.2548], ["H", 0.0, 0.8333, 0.2548], ["H", 1.0, 0.3333, 0.2548], ["O", 0.878, 0.5612, 0.7488], ["O", 0.6398, 0.9619, 0.9051], ["O", 0.5007, 0.5054, 0.6345], ["La", 0.616, 0.1399, 0.6605], ["O", 0.6567, 0.9209, 0.8323], ["O", 0.8266, 0.664, 0.6348], ["O", 0.4844, 0.9339, 0.7754], ["O", 0.8312, 0.6674, 0.9597], ["O", 0.2118, 0.1926, 0.6806], ["O", 0.3558, 0.7047, 0.8447], ["Mg", 0.9933, 0.8321, 0.9411], ["La", 0.4233, 0.9334, 0.725], ["O", 0.527, 0.3636, 0.7402], ["O", 0.4701, 0.0829, 0.831], ["La", 0.9587, 0.5158, 0.79], ["Mg", 0.8545, 0.517, 0.9405], ["La", 0.2987, 0.1344, 0.8559], ["La", 0.2922, 0.2027, 0.7237], ["O", 0.6083, 0.7519, 0.6822], ["Mg", 0.0253, 0.8142, 0.8335], ["O", 0.4792, 0.9558, 0.6336], ["O", 0.8298, 0.1559, 0.9623], ["La", 0.8353, 0.0242, 0.869], ["O", 0.2639, 0.2696, 0.91], ["La", 0.8482, 0.8687, 0.668], ["La", 0.9826, 0.6075, 0.6655], ["O", 0.3501, 0.3035, 0.8152], ["O", 0.3592, 0.4828, 0.6915], ["O", 0.4994, 0.3602, 0.8659], ["La", 0.1334, 0.6418, 0.8738], ["O", 0.6621, 0.1099, 0.7136], ["O", 0.206, 0.8641, 0.8531], ["La", 0.7492, 0.36, 0.724], ["O", 0.6844, 0.3446, 0.9588], ["O", 0.3236, 0.7622, 0.9101], ["La", 0.218, 0.9958, 0.6594], ["O", 0.0148, 0.8229, 0.6906], ["O", 0.7792, 0.7881, 0.749], ["O", 0.7109, 0.3717, 0.8052], ["La", 0.6887, 0.1763, 0.9258], ["O", 0.2049, 0.4566, 0.812], ["La", 0.5049, 0.3456, 0.921], ["O", 0.2027, 0.3649, 0.6319], ["La", 0.4648, 0.9176, 0.8675], ["O", 0.7271, 0.5113, 0.689], ["Mg", 0.3494, 0.0141, 0.942], ["Mg", 0.3365, 0.3328, 0.6524], ["La", 0.274, 0.9317, 0.7953], ["O", 0.863, 0.054, 0.7883], ["O", 0.9224, 0.594, 0.8489], ["Mg", 0.8411, 0.9982, 0.9394], ["O", 0.1538, 0.0262, 0.8145], ["O", 0.5063, 0.0079, 0.9593], ["La", 0.3819, 0.6786, 0.7922], ["O", 0.8685, 0.835, 0.8473], ["O", 0.1739, 0.8564, 0.9591], ["La", 0.3725, 0.4931, 0.8489], ["O", 0.4057, 0.0773, 0.6922], ["O", 0.456, 0.1083, 0.9054], ["O", 0.9407, 0.1902, 0.9125], ["O", 0.2992, 0.7155, 0.6981], ["O", 0.2487, 0.9833, 0.7478], ["La", 0.7055, 0.3538, 0.855], ["La", 0.4027, 0.6599, 0.6617], ["La", 0.5398, 0.4164, 0.789], ["O", 0.8532, 0.2939, 0.7629], ["Mg", 0.9971, 0.3155, 0.9476], ["O", 0.4172, 0.5769, 0.752], ["O", 0.0071, 0.6828, 0.9142], ["O", 0.0121, 0.7579, 0.7931], ["Mg", 0.1789, 0.1794, 0.9464], ["O", 0.3357, 0.6859, 0.9611], ["La", 0.6797, 0.1121, 0.8039], ["O", 0.01, 0.0092, 0.9597], ["La", 0.8065, 0.673, 0.8852], ["O", 0.1888, 0.6484, 0.7656], ["La", 0.9889, 0.793, 0.742], ["O", 0.0084, 0.0071, 0.6339], ["O", 0.7797, 0.1955, 0.8513], ["La", 0.8686, 0.1131, 0.7381], ["O", 0.0885, 0.1793, 0.8548], ["Mg", 0.5015, 0.8504, 0.9391], ["O", 0.0124, 0.4994, 0.9577], ["O", 0.016, 0.4765, 0.6339], ["La", 0.1984, 0.506, 0.7278], ["La", 0.7665, 0.8241, 0.8029], ["O", 0.3575, 0.1859, 0.6318], ["O", 0.1412, 0.7896, 0.6331], ["La", 0.3417, 0.53, 0.9282], ["Mg", 0.1701, 0.6943, 0.9415], ["O", 0.9055, 0.0647, 0.6931], ["O", 0.2061, 0.4752, 0.8863], ["O", 0.5519, 0.6105, 0.8113], ["O", 0.1732, 0.3425, 0.9609], ["Mg", 0.6718, 0.6824, 0.9439], ["O", 0.5051, 0.5107, 0.9601], ["O", 0.3404, 0.1701, 0.9597], ["O", 0.5726, 0.5937, 0.9071], ["O", 0.8588, 0.8576, 0.9137], ["La", 0.5861, 0.5982, 0.7198], ["La", 0.0142, 0.2606, 0.6626], ["Mg", 0.1115, 0.2747, 0.89], ["O", 0.9771, 0.409, 0.6977], ["O", 0.6622, 0.8408, 0.9593], ["O", 0.8111, 0.1451, 0.6348], ["Mg", 0.6622, 0.4973, 0.6498], ["La", 0.1121, 0.2172, 0.8024], ["O", 0.6719, 0.3388, 0.634], ["O", 0.1241, 0.248, 0.7467], ["O", 0.7464, 0.4186, 0.9045]]}, "structure_after_r2scan": {"lattice_angstrom": [[9.567, 5.524, 0.0], [-9.567, 5.524, 0.0], [0.0, 0.0, 47.279]], "sites_fractional": [["Ga", 0.9986, 0.4916, 0.5957], ["Ga", 0.1616, 0.826, 0.5953], ["Ga", 0.0032, 0.0005, 0.5957], ["Ga", 0.168, 0.3333, 0.5948], ["Ga", 0.3296, 0.6628, 0.5849], ["Ga", 0.3361, 0.1682, 0.5941], ["Ga", 0.4987, 0.4968, 0.5956], ["Ga", 0.6688, 0.8322, 0.5859], ["Ga", 0.494, 0.9968, 0.5957], ["Ga", 0.6668, 0.333, 0.5956], ["Ga", 0.837, 0.6671, 0.5963], ["Ga", 0.8279, 0.1638, 0.5958], ["N", 0.1627, 0.6615, 0.5795], ["N", 0.3288, 0.9949, 0.5808], ["N", 0.1676, 0.1671, 0.5804], ["N", 0.3357, 0.4989, 0.5794], ["N", 0.4995, 0.8321, 0.5798], ["N", 0.5025, 0.3356, 0.58], ["N", 0.6665, 0.6633, 0.5807], ["N", 0.8345, 0.0005, 0.5804], ["N", 0.6617, 0.163, 0.581], ["N", 0.8352, 0.4997, 0.5812], ["N", 0.9986, 0.8323, 0.5806], ["N", 0.998, 0.3264, 0.5805], ["Ga", 0.1628, 0.6661, 0.538], ["Ga", 0.3323, 0.9995, 0.5395], ["Ga", 0.1669, 0.1665, 0.5394], ["Ga", 0.3336, 0.4968, 0.5379], ["Ga", 0.5003, 0.8356, 0.5371], ["Ga", 0.5007, 0.3331, 0.5392], ["Ga", 0.667, 0.6634, 0.5385], ["Ga", 0.8369, 0.0035, 0.5384], ["Ga", 0.6663, 0.1671, 0.5397], ["Ga", 0.8333, 0.4997, 0.5399], ["Ga", 0.9995, 0.8333, 0.5396], ["Ga", 0.9998, 0.3325, 0.5395], ["N", 0.0, 0.5, 0.525], ["N", 0.1667, 0.8333, 0.525], ["N", 0.0, 0.0, 0.525], ["N", 0.1667, 0.3333, 0.525], ["N", 0.3333, 0.6667, 0.525], ["N", 0.3333, 0.1667, 0.525], ["N", 0.5, 0.5, 0.525], ["N", 0.6667, 0.8333, 0.525], ["N", 0.5, 0.0, 0.525], ["N", 0.6667, 0.3333, 0.525], ["N", 0.8333, 0.6667, 0.525], ["N", 0.8333, 0.1667, 0.525], ["Ga", 0.0, 0.5, 0.4836], ["Ga", 0.1667, 0.8333, 0.4836], ["Ga", 0.0, 0.0, 0.4836], ["Ga", 0.1667, 0.3333, 0.4836], ["Ga", 0.3333, 0.6667, 0.4836], ["Ga", 0.3333, 0.1667, 0.4836], ["Ga", 0.5, 0.5, 0.4836], ["Ga", 0.6667, 0.8333, 0.4836], ["Ga", 0.5, 0.0, 0.4836], ["Ga", 0.6667, 0.3333, 0.4836], ["Ga", 0.8333, 0.6667, 0.4836], ["Ga", 0.8333, 0.1667, 0.4836], ["N", 0.1667, 0.6667, 0.47], ["N", 0.3333, 1.0, 0.47], ["N", 0.1667, 0.1667, 0.47], ["N", 0.3333, 0.5, 0.47], ["N", 0.5, 0.8333, 0.47], ["N", 0.5, 0.3333, 0.47], ["N", 0.6667, 0.6667, 0.47], ["N", 0.8333, 1.0, 0.47], ["N", 0.6667, 0.1667, 0.47], ["N", 0.8333, 0.5, 0.47], ["N", 0.0, 0.8333, 0.47], ["N", 1.0, 0.3333, 0.47], ["Ga", 0.1667, 0.6667, 0.4286], ["Ga", 0.3333, 1.0, 0.4286], ["Ga", 0.1667, 0.1667, 0.4286], ["Ga", 0.3333, 0.5, 0.4286], ["Ga", 0.5, 0.8333, 0.4286], ["Ga", 0.5, 0.3333, 0.4286], ["Ga", 0.6667, 0.6667, 0.4286], ["Ga", 0.8333, 1.0, 0.4286], ["Ga", 0.6667, 0.1667, 0.4286], ["Ga", 0.8333, 0.5, 0.4286], ["Ga", 0.0, 0.8333, 0.4286], ["Ga", 1.0, 0.3333, 0.4286], ["N", 0.0, 0.5, 0.4151], ["N", 0.1667, 0.8333, 0.4151], ["N", 0.0, 0.0, 0.4151], ["N", 0.1667, 0.3333, 0.4151], ["N", 0.3333, 0.6667, 0.4151], ["N", 0.3333, 0.1667, 0.4151], ["N", 0.5, 0.5, 0.4151], ["N", 0.6667, 0.8333, 0.4151], ["N", 0.5, 0.0, 0.4151], ["N", 0.6667, 0.3333, 0.4151], ["N", 0.8333, 0.6667, 0.4151], ["N", 0.8333, 0.1667, 0.4151], ["Ga", 0.0, 0.5, 0.3737], ["Ga", 0.1667, 0.8333, 0.3737], ["Ga", 0.0, 0.0, 0.3737], ["Ga", 0.1667, 0.3333, 0.3737], ["Ga", 0.3333, 0.6667, 0.3737], ["Ga", 0.3333, 0.1667, 0.3737], ["Ga", 0.5, 0.5, 0.3737], ["Ga", 0.6667, 0.8333, 0.3737], ["Ga", 0.5, 0.0, 0.3737], ["Ga", 0.6667, 0.3333, 0.3737], ["Ga", 0.8333, 0.6667, 0.3737], ["Ga", 0.8333, 0.1667, 0.3737], ["N", 0.1667, 0.6667, 0.3602], ["N", 0.3333, 1.0, 0.3602], ["N", 0.1667, 0.1667, 0.3602], ["N", 0.3333, 0.5, 0.3602], ["N", 0.5, 0.8333, 0.3602], ["N", 0.5, 0.3333, 0.3602], ["N", 0.6667, 0.6667, 0.3602], ["N", 0.8333, 1.0, 0.3602], ["N", 0.6667, 0.1667, 0.3602], ["N", 0.8333, 0.5, 0.3602], ["N", 0.0, 0.8333, 0.3602], ["N", 1.0, 0.3333, 0.3602], ["H", 0.3333, 1.0, 0.3386], ["H", 0.1667, 0.1667, 0.3386], ["H", 0.3333, 0.5, 0.3386], ["H", 0.5, 0.8333, 0.3386], ["H", 0.6667, 0.6667, 0.3386], ["H", 0.6667, 0.1667, 0.3386], ["H", 0.8333, 0.5, 0.3386], ["H", 0.0, 0.8333, 0.3386], ["H", 1.0, 0.3333, 0.3386], ["Ga", 0.002, 0.5014, 0.9989], ["Ga", 0.1682, 0.8389, 0.9992], ["Ga", 0.0006, 0.0019, 0.9996], ["Ga", 0.1704, 0.3368, 0.0008], ["Ga", 0.3343, 0.6709, 0.0004], ["Ga", 0.3368, 0.1697, 0.999], ["Ga", 0.5008, 0.5009, 0.9985], ["Ga", 0.6646, 0.8336, 0.0], ["Ga", 0.5022, 0.003, 0.9993], ["Ga", 0.6675, 0.3338, 0.9976], ["Ga", 0.8313, 0.6659, 0.9997], ["Ga", 0.8283, 0.1628, 0.0013], ["N", 0.1654, 0.6695, 0.0128], ["N", 0.3348, 0.0026, 0.0131], ["N", 0.1687, 0.1684, 0.0131], ["N", 0.3357, 0.5036, 0.0133], ["N", 0.5007, 0.8366, 0.0138], ["N", 0.5024, 0.3357, 0.0126], ["N", 0.666, 0.667, 0.0132], ["N", 0.8333, 0.9983, 0.0138], ["N", 0.6655, 0.169, 0.0137], ["N", 0.835, 0.5003, 0.0125], ["N", 0.9995, 0.8342, 0.0128], ["N", 0.0002, 0.334, 0.0129], ["Ga", 0.1662, 0.6671, 0.0545], ["Ga", 0.3338, 0.0005, 0.0545], ["Ga", 0.1672, 0.1666, 0.0546], ["Ga", 0.3344, 0.5007, 0.0547], ["Ga", 0.5004, 0.8343, 0.0549], ["Ga", 0.5007, 0.3338, 0.0541], ["Ga", 0.6664, 0.6666, 0.0545], ["Ga", 0.8334, 0.9994, 0.0549], ["Ga", 0.6659, 0.1672, 0.0547], ["Ga", 0.8333, 0.4996, 0.0542], ["Ga", 0.9999, 0.8333, 0.0544], ["Ga", 0.0001, 0.3338, 0.0546], ["N", 0.0, 0.5, 0.0685], ["N", 0.1667, 0.8333, 0.0685], ["N", 0.0, 0.0, 0.0685], ["N", 0.1667, 0.3333, 0.0685], ["N", 0.3333, 0.6667, 0.0685], ["N", 0.3333, 0.1667, 0.0685], ["N", 0.5, 0.5, 0.0685], ["N", 0.6667, 0.8333, 0.0685], ["N", 0.5, 0.0, 0.0685], ["N", 0.6667, 0.3333, 0.0685], ["N", 0.8333, 0.6667, 0.0685], ["N", 0.8333, 0.1667, 0.0685], ["Ga", 0.0, 0.5, 0.1099], ["Ga", 0.1667, 0.8333, 0.1099], ["Ga", 0.0, 0.0, 0.1099], ["Ga", 0.1667, 0.3333, 0.1099], ["Ga", 0.3333, 0.6667, 0.1099], ["Ga", 0.3333, 0.1667, 0.1099], ["Ga", 0.5, 0.5, 0.1099], ["Ga", 0.6667, 0.8333, 0.1099], ["Ga", 0.5, 0.0, 0.1099], ["Ga", 0.6667, 0.3333, 0.1099], ["Ga", 0.8333, 0.6667, 0.1099], ["Ga", 0.8333, 0.1667, 0.1099], ["N", 0.1667, 0.6667, 0.1234], ["N", 0.3333, 1.0, 0.1234], ["N", 0.1667, 0.1667, 0.1234], ["N", 0.3333, 0.5, 0.1234], ["N", 0.5, 0.8333, 0.1234], ["N", 0.5, 0.3333, 0.1234], ["N", 0.6667, 0.6667, 0.1234], ["N", 0.8333, 1.0, 0.1234], ["N", 0.6667, 0.1667, 0.1234], ["N", 0.8333, 0.5, 0.1234], ["N", 0.0, 0.8333, 0.1234], ["N", 1.0, 0.3333, 0.1234], ["Ga", 0.1667, 0.6667, 0.1648], ["Ga", 0.3333, 1.0, 0.1648], ["Ga", 0.1667, 0.1667, 0.1648], ["Ga", 0.3333, 0.5, 0.1648], ["Ga", 0.5, 0.8333, 0.1648], ["Ga", 0.5, 0.3333, 0.1648], ["Ga", 0.6667, 0.6667, 0.1648], ["Ga", 0.8333, 1.0, 0.1648], ["Ga", 0.6667, 0.1667, 0.1648], ["Ga", 0.8333, 0.5, 0.1648], ["Ga", 0.0, 0.8333, 0.1648], ["Ga", 1.0, 0.3333, 0.1648], ["N", 0.0, 0.5, 0.1783], ["N", 0.1667, 0.8333, 0.1783], ["N", 0.0, 0.0, 0.1783], ["N", 0.1667, 0.3333, 0.1783], ["N", 0.3333, 0.6667, 0.1783], ["N", 0.3333, 0.1667, 0.1783], ["N", 0.5, 0.5, 0.1783], ["N", 0.6667, 0.8333, 0.1783], ["N", 0.5, 0.0, 0.1783], ["N", 0.6667, 0.3333, 0.1783], ["N", 0.8333, 0.6667, 0.1783], ["N", 0.8333, 0.1667, 0.1783], ["Ga", 0.0, 0.5, 0.2197], ["Ga", 0.1667, 0.8333, 0.2197], ["Ga", 0.0, 0.0, 0.2197], ["Ga", 0.1667, 0.3333, 0.2197], ["Ga", 0.3333, 0.6667, 0.2197], ["Ga", 0.3333, 0.1667, 0.2197], ["Ga", 0.5, 0.5, 0.2197], ["Ga", 0.6667, 0.8333, 0.2197], ["Ga", 0.5, 0.0, 0.2197], ["Ga", 0.6667, 0.3333, 0.2197], ["Ga", 0.8333, 0.6667, 0.2197], ["Ga", 0.8333, 0.1667, 0.2197], ["N", 0.1667, 0.6667, 0.2333], ["N", 0.3333, 1.0, 0.2333], ["N", 0.1667, 0.1667, 0.2333], ["N", 0.3333, 0.5, 0.2333], ["N", 0.5, 0.8333, 0.2333], ["N", 0.5, 0.3333, 0.2333], ["N", 0.6667, 0.6667, 0.2333], ["N", 0.8333, 1.0, 0.2333], ["N", 0.6667, 0.1667, 0.2333], ["N", 0.8333, 0.5, 0.2333], ["N", 0.0, 0.8333, 0.2333], ["N", 1.0, 0.3333, 0.2333], ["H", 0.3333, 1.0, 0.2548], ["H", 0.1667, 0.1667, 0.2548], ["H", 0.3333, 0.5, 0.2548], ["H", 0.5, 0.8333, 0.2548], ["H", 0.6667, 0.6667, 0.2548], ["H", 0.6667, 0.1667, 0.2548], ["H", 0.8333, 0.5, 0.2548], ["H", 0.0, 0.8333, 0.2548], ["H", 1.0, 0.3333, 0.2548], ["O", 0.824, 0.5665, 0.7543], ["O", 0.6373, 0.9508, 0.9097], ["O", 0.4955, 0.502, 0.6347], ["La", 0.614, 0.1425, 0.6619], ["O", 0.655, 0.9278, 0.834], ["O", 0.8206, 0.6621, 0.635], ["O", 0.4634, 0.9218, 0.7791], ["O", 0.8268, 0.6641, 0.9601], ["O", 0.1975, 0.1838, 0.6807], ["O", 0.3632, 0.7124, 0.8463], ["Mg", 0.9884, 0.8286, 0.9414], ["La", 0.4083, 0.9249, 0.7265], ["O", 0.5132, 0.3636, 0.7446], ["O", 0.462, 0.1006, 0.8313], ["La", 0.9574, 0.5263, 0.7913], ["Mg", 0.8514, 0.5139, 0.941], ["La", 0.2888, 0.1461, 0.8553], ["La", 0.2834, 0.2118, 0.7244], ["O", 0.6021, 0.7433, 0.6833], ["Mg", 0.0222, 0.8153, 0.8354], ["O", 0.4811, 0.9659, 0.6338], ["O", 0.8262, 0.1527, 0.9627], ["La", 0.8254, 0.0112, 0.8721], ["O", 0.2576, 0.2556, 0.9075], ["La", 0.8423, 0.8682, 0.6692], ["La", 0.9769, 0.605, 0.6654], ["O", 0.3413, 0.3485, 0.8215], ["O", 0.3664, 0.4664, 0.6928], ["O", 0.5134, 0.3728, 0.8664], ["La", 0.1459, 0.6399, 0.8702], ["O", 0.6539, 0.1128, 0.7237], ["O", 0.2048, 0.8711, 0.8538], ["La", 0.7483, 0.3687, 0.7266], ["O", 0.6809, 0.3418, 0.9587], ["O", 0.3203, 0.7617, 0.9104], ["La", 0.2153, 0.9928, 0.6608], ["O", 0.0063, 0.8194, 0.6914], ["O", 0.8046, 0.8464, 0.7496], ["O", 0.7097, 0.3489, 0.805], ["La", 0.691, 0.1744, 0.9237], ["O", 0.1388, 0.4773, 0.8107], ["La", 0.5019, 0.3424, 0.9214], ["O", 0.2016, 0.3668, 0.6326], ["La", 0.4674, 0.9358, 0.8696], ["O", 0.7167, 0.505, 0.6903], ["Mg", 0.3466, 0.0127, 0.9423], ["Mg", 0.3311, 0.3274, 0.6534], ["La", 0.2602, 0.9385, 0.7949], ["O", 0.8551, 0.0793, 0.7913], ["O", 0.9251, 0.5933, 0.8491], ["Mg", 0.8309, 0.992, 0.9405], ["O", 0.1558, 0.0518, 0.8152], ["O", 0.5017, 0.0064, 0.9602], ["La", 0.355, 0.6673, 0.7934], ["O", 0.8651, 0.8321, 0.8495], ["O", 0.1699, 0.8539, 0.9594], ["La", 0.4335, 0.5379, 0.8549], ["O", 0.4079, 0.0716, 0.6918], ["O", 0.4539, 0.108, 0.9067], ["O", 0.9462, 0.1905, 0.9138], ["O", 0.285, 0.704, 0.6991], ["O", 0.241, 0.9884, 0.7476], ["La", 0.6994, 0.3442, 0.8555], ["La", 0.3892, 0.6405, 0.6643], ["La", 0.5403, 0.4142, 0.7922], ["O", 0.9228, 0.3603, 0.7553], ["Mg", 0.9939, 0.3116, 0.9485], ["O", 0.3996, 0.5741, 0.754], ["O", 0.0032, 0.68, 0.9146], ["O", 0.0085, 0.7745, 0.7948], ["Mg", 0.1709, 0.1739, 0.9445], ["O", 0.3307, 0.6848, 0.9617], ["La", 0.6509, 0.0935, 0.8041], ["O", 0.0048, 0.0056, 0.9599], ["La", 0.8146, 0.6656, 0.8855], ["O", 0.1795, 0.6724, 0.7643], ["La", 0.9805, 0.7954, 0.7425], ["O", 0.9996, 0.0028, 0.6341], ["O", 0.714, 0.1571, 0.8684], ["La", 0.8619, 0.107, 0.7387], ["O", 0.0511, 0.1708, 0.8545], ["Mg", 0.4969, 0.8484, 0.9406], ["O", 0.0104, 0.497, 0.9581], ["O", 0.0108, 0.4751, 0.6334], ["La", 0.1605, 0.4964, 0.7313], ["La", 0.7802, 0.8433, 0.8027], ["O", 0.3504, 0.1822, 0.6322], ["O", 0.14, 0.7909, 0.6331], ["La", 0.3363, 0.53, 0.9293], ["Mg", 0.1652, 0.694, 0.9402], ["O", 0.8831, 0.0677, 0.692], ["O", 0.2186, 0.478, 0.886], ["O", 0.5761, 0.6237, 0.812], ["O", 0.1712, 0.3381, 0.961], ["Mg", 0.6711, 0.6849, 0.9421], ["O", 0.5058, 0.5109, 0.9594], ["O", 0.3337, 0.1685, 0.9596], ["O", 0.5592, 0.5931, 0.9052], ["O", 0.8479, 0.8473, 0.915], ["La", 0.5722, 0.5916, 0.722], ["La", 0.0072, 0.2618, 0.6624], ["Mg", 0.1093, 0.2772, 0.8886], ["O", 0.9693, 0.4165, 0.6952], ["O", 0.6572, 0.8344, 0.9607], ["O", 0.8077, 0.1473, 0.6342], ["Mg", 0.6567, 0.4971, 0.651], ["La", 0.1006, 0.2446, 0.8044], ["O", 0.6674, 0.3384, 0.6345], ["O", 0.119, 0.247, 0.7485], ["O", 0.742, 0.4198, 0.9052]]}, "definitions": "The barrier for holes is the channel's valence edge less the insulator's, and that for electrons is the insulator's conduction edge less the channel's. By our own rule, the glass's valence edge passes over one filled level for every 20 anions, which in oxides usually puts it 0.2 to 0.7 eV under the highest, and with nitrogen can put it further. Its conduction edge passes over up to as many empty levels that are spread over fewer than ten atoms.", "run_times": ["r²SCAN and HSE06 on the channel's crystal (4 atoms): 11 s on 16 vCPUs (Intel Xeon).", "melt, quench and vibrations of the glass with PET-MAD, 6 runs (101 atoms): 1,826 to 1,907 s each on 4 vCPUs (AMD EPYC).", "r²SCAN relaxation of the glass in the DFT code, 6 runs (101 atoms): 114 to 884 s each on 16 vCPUs (AMD EPYC, Intel Xeon).", "levels of the glass in the DFT code, once with HSE06 and twice with dielectric-dependent PBE0, 6 runs (101 atoms): 288 to 979 s each on 16 vCPUs (AMD EPYC, Intel Xeon).", "melt and quench of the insulator on the channel with PET-MAD, 10 runs (278 atoms): 1,126 to 1,823 s each on 16 vCPUs (AMD EPYC, Intel Xeon).", "r²SCAN relaxation of the stack in the DFT code, 10 runs (368 atoms): 486 to 1,541 s each on 16 vCPUs (Intel Xeon)."]}